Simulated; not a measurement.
{"formula": "Zn2TeSe", "space_group": "I-42d", "property": "point defect", "of": {"defect": "Zn vacancy"}, "method": {"name": "HSE06 supercell at one k-point, with the atoms held where r²SCAN+rVV10 left them after a search in PBEsol, and corrected for its size", "program": "VASP 6.6.1, with our DFT code for the band gap and the permittivities, and pydefect 0.10.1 for the correction", "known_error": "This sort of defect wasn't checked systematically, but donors' levels deeper than 0.1 eV were 0.3 eV from measured ones on average, and anion vacancies' 0.5 eV; it binds localised holes less deeply than our study in r²SCAN, by up to 2 eV in the widest gaps."}, "notes": ["Charges from +4 to −2 were calculated, in a supercell of 48 atoms whose images lie 11.0 Å apart. There, at one mean-value k-point, away from Γ, VASP relaxed 29 defect structures with PBEsol, and then, with r²SCAN+rVV10, the best at each charge that the defect held. A relaxation stops, often at its first step in the second functional, once it is predicted to gain under 4 meV more in the first or 8 meV in the second, and that gain is counted. One that runs out of steps may have up to 50 meV left. The size correction (after Kumagai and Oba) uses a static permittivity of 10.0.", "At a charge of 0 or above, the vacancy's holes can bond the anions around it in many ways. So further starting structures brought those anions together, or moved one towards the empty site. The most promising new structures, if any, were also relaxed in r²SCAN+rVV10, and count where it finds them clearly lower. A still lower one isn't ruled out.", "The remaining notes are on the crystal's structure and ground state.", "The gap in r²SCAN+rVV10 is typically 20 to 30% too narrow, by our tests.", "With spin–orbit coupling a gap in r²SCAN+rVV10 is usually too narrow, so it needn't be nearer the real one than the gap without."], "caution": "Some of these results are doubtful; see the notes after them.", "structure": {"cell": {"a": 5.861, "c": 11.712}, "sites": [["Zn", "8d", 0.274, 0.25, 0.125], ["Te", "4a", 0, 0, 0], ["Se", "4b", 0, 0, 0.5]], "relaxed_in": "r²SCAN+rVV10", "starting_structure": "a calculated one from the Alexandria database"}, "values": {"host_band_gap_eV": 2.28, "stable_charges": [0, -1, -2], "further_charges_may_be_stable": true, "transition_levels": [{"charges": "0/-1", "above_valence_band_eV": null, "below_conduction_band_eV": null}, {"charges": "-1/-2", "above_valence_band_eV": 0.71, "below_conduction_band_eV": 1.57}]}, "ground_state": {"method": "r²SCAN+rVV10", "program": "our DFT code", "energy_above_hull_meV_per_atom": 14, "magnetic_order": "none"}, "notes_on_the_results": {"notes": ["VASP then ran HSE06 on three of the defect's structures and on the perfect cell, with the atoms held. Those are the states that were stable in r²SCAN or might become so, and the hybrid hasn't tested any other charge. The valence-band top is the perfect cell's highest level, moved by r²SCAN's step from its k-point to the true top, and the gap of 2.3 eV is HSE06's by our DFT code. These values leave out spin–orbit coupling, which narrows the ground state's gap by 0.19 eV.", "As the Fermi level rises through the gap, the defect's charge goes from 0 to −1, then −2. (0/−1) isn't settled: at a charge of 0, a further hole may well be held like the one before it, but this method can't show by how much. (−1/−2) lies 0.71 eV above the valence-band top and 1.57 eV below the conduction-band bottom. It isn't known whether the defect can turn positive.", "Counting from the valence-band top, the study from r²SCAN+rVV10's energies, in the same gap, has (0/−1) not settled; (−1/−2) at 0.83 eV. That study's energy at a charge of −1 isn't plain r²SCAN's, whose self-interaction tends to spread a carrier. The trapped hole's energy is taken from its orbital, as calculated in the same structure without that carrier.", "At a charge of −2, its 2 nearest Se (at first 2.46 Å away) move about 0.1 Å inwards, and its 2 nearest Te (at first 2.62 Å away) move about 0.2 Å inwards. At a charge of −1, with one unpaired electron and 55% of the atoms' spin on one Te, its 2 nearest Se (at first 2.46 Å away) move about 0.1 Å inwards, and its 2 nearest Te (at first 2.62 Å away) move by up to 0.1 Å outwards and 0.3 Å inwards.", "With self-interaction taken out, the study in r²SCAN traps a hole 0.83 eV from the valence-band top, at a charge of −1. Methods can differ by half an eV or more on such a carrier, even on one structure.", "These further numbers aren't settled. Another state at a charge of −1 isn't counted, since a carrier has a wide orbital, which in so small a cell gains too much by exchange with itself. If it is counted, then by HSE06's own states, at −1 and −2, (−1/−2) lies 0.75 eV above the valence-band top. The energy of so spread a hole depends on the cell. At its one k-point, the perfect crystal's highest filled level lies 0.17 eV below the valence-band top, and the hole gains up to 0.11 eV by exchange with itself.", "The remaining notes are on the crystal's structure and ground state.", "An estimate puts this formula's other structure higher. It rests on a stored DFT result in our DFT code's r²SCAN, shifted by a fit to the scale of our DFT code's r²SCAN+rVV10. Only the shift depends on a structure that a learned potential relaxed."]}, "run_times": {"this_property": ["Our DFT code, r²SCAN single point, 2 runs (8 atoms): 8 s (75 k-points) and 12 s (200 k-points) on 4 vCPUs (AMD EPYC).", "Our DFT code, r²SCAN single point with band energies, 3 runs (8 atoms): from 9 s (75 k-points, bands at 13 k-points) to 35 s (75 k-points, bands at 49 k-points) on 4 vCPUs, summing to 61 s.", "Our DFT code, HSE06 single point with band energies (8 atoms, 75 k-points, bands at 1 k-point): 37 s on 16 vCPUs (AMD EPYC).", "Our DFT code, r²SCAN DFPT Γ-point phonons, permittivity and Born charges with their ground state (8 atoms, 75 k-points, 7×7×7 k-mesh for the density and further k-points of its own for the field's response): 44 s on 16 vCPUs (AMD EPYC).", "pydefect, finite-size charge corrections, 33 runs: 2 to 4 s each on 4 vCPUs, summing to 80 s.", "Its runs, timed or not, include those on the perfect crystal, and the semilocal search for the defect's structures."]}}